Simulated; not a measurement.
{"formula": "Mg3Zr12Zn", "space_group": "P4/mmm", "property": "optical response and colour of a metal", "method": {"name": "r²SCAN", "program": "dft", "known_error": "In our tests on 21 metals, its reflectance near 633 nm missed the measured one by 4 percentage points in the median, but by 19 to 28 in copper, TiN and AuAl₂, and in an earlier test by 38 in VN."}, "notes": ["The spectrum is that of independent particles, without local fields or spin–orbit coupling. The free electrons' damping isn't calculated, but taken as 0.1 eV. The transitions between bands are smeared by 0.1 eV, and their lifetimes, which would smooth peaks and dips, are left out.", "A reflectance is a flat surface's at normal incidence, and the colour is that of its mirror reflection in daylight. They and ε are means over polarisations. The film is free-standing and has that mean ε, and the sunlight is AM1.5G. The sphere is far smaller than the wavelength, and a value for a range is a mean over photon energy. The dip is the lowest clear local minimum from 390 to 750 nm, and its place is only rough.", "The lowest plasmon is taken as the first energy at which ε₁ rises through zero with an ε₂ under 2, or under 5 if that zero is sharp. The strongest peak of energy loss can lie far higher. Over 8 eV ε₁ often grazes zero, so the plasmon can be many eV wide, and another zero could have counted. Its energy hasn't been tested against measurement."], "structure": {"cell": {"a": 4.447, "c": 17.773}, "sites": [["Mg", "1a", 0, 0, 0], ["Mg", "2g", 0, 0, 0.2537], ["Zr", "1c", 0.5, 0.5, 0], ["Zr", "1d", 0.5, 0.5, 0.5], ["Zr", "2h", 0.5, 0.5, 0.2547], ["Zr", "4i", 0, 0.5, 0.1268], ["Zr", "4i", 0, 0.5, 0.381], ["Zn", "1b", 0, 0, 0.5]], "relaxed_in": "r²SCAN", "starting_structure": "a calculated one from the Alexandria database"}, "values": {"unscreened_plasma_energy_of_free_electrons_eV": 2.55, "polarisation_of_plasmon_and_onset": "none, as they are those of the mean ε", "lowest_plasmon_eV": 15.74, "interband_onset_eV": null, "reflectance_percent": {"450 nm": 51, "550 nm": 55, "633 nm": 59, "650 nm": 60}, "permittivity_at_633_nm": {"ε1": -5.3, "ε2": 20}, "dip_in_reflectance": {"wavelength_nm": 440, "reflectance_percent": 51}, "interband_ε2": {"0.5 eV": 78, "0.75 eV": 64, "1 eV": 55, "1.25 eV": 40, "1.5 eV": 30, "2 eV": 20, "3 eV": 18, "5 eV": 5.6}, "plasmonic_quality_−ε1/ε2_at_633_nm": 0.26, "colour_CIELAB": {"L*": 80, "a*": 1, "b*": 4, "C*": 4}, "sunlight_absorbed_by_an_opaque_piece_percent": 37, "daylight_through_a_10_nm_film_percent": 23, "width_of_hyperbolic_range_eV": 0.0, "absorption_of_a_small_sphere_in_water_um2_per_um3": {"400 to 700 nm": 15, "700 to 1350 nm": 4.1}, "mean_interband_ε2_from_800_to_2500_nm": 52}, "ground_state": {"method": "r²SCAN", "program": "dft", "energy_above_hull_meV_per_atom": 55, "magnetic_order": "none"}, "notes_on_the_results": {"notes": ["The free electrons' plasma energy is 2.55 eV (2.6 across c and 2.5 along c). The mean ε₁ first rises through zero at 0.64 eV, but with an ε₂ of 68 that is too damped to count as a plasmon. The lowest zero that is sharp, or has little loss, is the plasmon at 15.74 eV.", "The mean ε₂ of the transitions between bands is already over 1 at 0.3 eV, the lowest energy that is looked at, so no onset is given. A clear window, in which it stays under 1 just above the plasmon, is looked for only where the plasmon lies under 5 eV.", "The absorption of a small sphere of it in water has no strong, clear peak between 0.5 and 5 eV, but rises to 96 μm² per μm³ by 5 eV. The sphere's plasmon needs ε₁ near −3.5 and a small ε₂."]}, "run_times": {"this_property": ["r²SCAN single point with independent-particle optics (16 atoms, 196 k-points, 98-point k-mesh for the optics, 254 bands, k·p interpolation between the k-points): 2.8 min on 4 vCPUs (AMD EPYC)."]}}